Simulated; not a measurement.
{"formula": "Sc2SiSe", "space_group": "R-3m", "property": "optical response and colour of a metal", "method": {"name": "r²SCAN", "program": "dft", "known_error": "In our tests on 21 metals, its reflectance near 633 nm missed the measured one by 4 percentage points in the median, but by 19 to 28 in copper, TiN and AuAl₂, and in an earlier test by 38 in VN."}, "notes": ["The spectrum is that of independent particles, without local fields or spin–orbit coupling. The free electrons' damping isn't calculated, but taken as 0.1 eV. The transitions between bands are smeared by 0.1 eV, and their lifetimes, which would smooth peaks and dips, are left out.", "A reflectance is a flat surface's at normal incidence, and the colour is that of its mirror reflection in daylight. They and ε are means over polarisations. The film is free-standing and has that mean ε, and the sunlight is AM1.5G. The sphere is far smaller than the wavelength, and a value for a range is a mean over photon energy.", "The lowest plasmon is taken as the first energy at which ε₁ rises through zero with an ε₂ under 2, or under 5 if that zero is sharp. The strongest peak of energy loss can lie far higher. Over 8 eV ε₁ often grazes zero, so the plasmon can be many eV wide, and another zero could have counted. Its energy hasn't been tested against measurement."], "structure": {"cell": {"a": 3.848, "c": 19.329}, "sites": [["Sc", "6c", 0, 0, 0.2547], ["Si", "3a", 0, 0, 0], ["Se", "3b", 0, 0, 0.5]], "relaxed_in": "r²SCAN", "starting_structure": "a calculated one from the Alexandria database"}, "values": {"unscreened_plasma_energy_of_free_electrons_eV": 2.65, "least_unscreened_plasma_energy_over_polarisations_eV": 2.34, "polarisation_of_plasmon_and_onset": "across c", "lowest_plasmon_eV": 17.34, "interband_onset_eV": null, "reflectance_percent": {"450 nm": 37, "550 nm": 39, "633 nm": 44, "650 nm": 45}, "permittivity_at_633_nm": {"ε1": 2.7, "ε2": 13}, "interband_ε2": {"0.5 eV": 16, "0.75 eV": 16, "1 eV": 16, "1.25 eV": 18, "1.5 eV": 18, "2 eV": 12, "3 eV": 9.9, "5 eV": 7.8}, "colour_CIELAB": {"L*": 70, "a*": 3, "b*": 3, "C*": 4}, "sunlight_absorbed_by_an_opaque_piece_percent": 55, "daylight_through_a_10_nm_film_percent": 37, "width_of_hyperbolic_range_eV": 0.0, "absorption_of_a_small_sphere_in_water_um2_per_um3": {"400 to 700 nm": 17, "700 to 1350 nm": 5.9}, "mean_interband_ε2_from_800_to_2500_nm": 17}, "ground_state": {"method": "r²SCAN", "program": "dft", "energy_above_hull_meV_per_atom": 57, "magnetic_order": "none"}, "notes_on_the_results": {"notes": ["The free electrons' plasma energy is 2.65 eV (2.8 across c and 2.3 along c). The plasmon is given for light polarised across c, where the crystal conducts best. That polarisation's ε₁ first rises through zero at 0.49 eV, but with an ε₂ of 29 that is too damped to count as a plasmon. The lowest zero that is sharp, or has little loss, is the plasmon at 17.34 eV.", "Up to 8 eV, the mean ε₂ of the transitions between bands has local peaks of 18 at 0.6 eV, 19 at 1.4 eV and 8.3 at 5.2 eV. For light polarised across c, the ε₂ of the transitions between bands is already over 1 at 0.3 eV, the lowest energy that is looked at, so no onset is given. A clear window, in which it stays under 1 just above the plasmon, is looked for only where the plasmon lies under 5 eV.", "Between 0.5 and 5 eV, a small sphere of it in water absorbs with its most prominent peak at 4.62 eV, where its cross-section for each volume is 49 μm² per μm³ and ε is 1.3 + 5.8i. The sphere's plasmon needs ε₁ near −3.5 and a small ε₂.", "From 5.38 eV to 6.56 eV, ε₁ is negative for one polarisation and positive for another, and that is the widest of several such stretches. But to count as hyperbolic it has to be larger in size than ε₂ in both, and no such range is 0.05 eV wide. Within that stretch it comes nearest at 6.21 eV, where ε is −1.6 + 6.9i across c and 1.5 + 6.8i along c.", "The remaining notes are on the crystal's structure and ground state.", "Another structure of this formula, one from Alexandria in space group Cmcm, lies 53 meV per atom below the crystal."]}, "run_times": {"this_property": ["r²SCAN single point with independent-particle optics (4 atoms, 864 k-points, 57 bands, k·p interpolation between the k-points): 28 s on 4 vCPUs (AMD EPYC)."]}}